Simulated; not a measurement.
{"formula": "Ca3Rh2Sn7", "space_group": "Cmmm", "property": "orbital make-up of the electronic states", "method": {"name": "r²SCAN, with Löwdin's projections of the states", "program": "our DFT code", "known_error": "In our tests on 61 crystals, our DFT code and VASP agreed within 0.05 eV on a centre and 1 point on a share nine times in ten, but another choice of orbitals often changes a share by 10 to 60% of itself, and typically moves a centre by 0.1 eV, or by 0.3 for an early metal's d and 0.7 for a metal's p."}, "notes": ["Our DFT code projects the states on free atoms' orbitals, made orthogonal by Löwdin's method, and our own script averages over energy, so counts and shares are approximate.", "A shell's centre is the mean energy of the middle 80% of its filled states, over all its element's atoms, and its marks are the means around their 10% and 90% points. Its count includes its share of the bonds, so a formally empty shell has one too.", "Energies are from the Fermi level, and states are counted down to −12 eV, or −17 for Sn 5s and Sn 5p. A shell may have gaps between its marks, so its centre is a mean and needn't be a level. Weight in a distant band can pull a mark far out, and the centre too.", "Densities of states are of both spins, and are converged to about 5%, except beside narrow peaks and in dips. Those at the Fermi level are averaged over about 0.1 eV, so beside a steep edge they take in its tail.", "The rest of the states lies in shells that aren't named, such as most elements' outer s, or in no orbital, as between the atoms. Most metals' empty p shells aren't projected on, so their neighbours' counts and shares take in part of that weight.", "The empty d shell of Ca is projected on for the shares, and not for the counts.", "The d shell of Ca is wide enough to take in part of the neighbours' states, so its weight at the Fermi level can be too high.", "These states are calculated without spin–orbit coupling, which would split Sn 5p."], "values": {"filled_shells": {"Rh 4d": {"electrons_per_atom": 8.6, "centre_eV": -2.64, "lower_mark_eV": -4.3, "upper_mark_eV": -1.0}, "Sn 5s": {"electrons_per_atom": 1.5, "centre_eV": -7.4, "lower_mark_eV": -9.7, "upper_mark_eV": -2.8}, "Sn 5p": {"electrons_per_atom": 2.9, "centre_eV": -2.84, "lower_mark_eV": -6.8, "upper_mark_eV": -0.6}}, "states_at_the_fermi_level_per_eV_per_atom": 0.47, "mean_states_per_eV_per_atom_in_ranges_from_the_fermi_level": {"−1.5 to 0 eV": 0.56, "−0.3 to 0 eV": 0.52, "0 to 0.3 eV": 0.48, "0 to 1.5 eV": 0.38}, "shares_at_the_fermi_level_percent": {"Sn 5p": 50, "Rh 4d": 19, "Ca 3d": 16, "Sn 5s": 11, "the rest": 5}, "states_at_the_fermi_level_per_eV_per_atom_of_its_element": {"Ca 3d": 0.3, "Rh 4d": 0.53, "Sn 5s": 0.086, "Sn 5p": 0.41}}, "structure": {"cell": {"a": 4.618, "b": 27.954, "c": 4.67}, "sites": [["Ca", "2a", 0, 0, 0], ["Ca", "4j", 0, 0.3191, 0.5], ["Rh", "4i", 0, 0.128, 0], ["Sn", "2c", 0.5, 0, 0.5], ["Sn", "4i", 0, 0.2195, 0], ["Sn", "4i", 0, 0.4148, 0], ["Sn", "4j", 0, 0.0854, 0.5]], "relaxed_in": "r²SCAN", "starting_structure": "a calculated one from the Alexandria database"}, "ground_state": {"method": "r²SCAN", "program": "our DFT code", "energy_above_hull_meV_per_atom": 64, "magnetic_order": "none"}, "notes_on_the_results": {"notes": ["Within 1.5 eV of the Fermi level the density of states, per eV and atom and averaged over about 0.1 eV, is highest (0.73) at −1.35 eV. Within 1.5 eV of the Fermi level it is lowest (0.24) at +1.15 eV.", "The remaining notes are on the crystal's structure and ground state.", "The crystal's relaxation began in space group P2/m with 12 atoms in the primitive cell, and ended within 0.03 Å of the higher symmetry of space group Cmmm."]}, "run_times": {"this_property": ["Our DFT code, r²SCAN single point with density of states, 2 runs (12 atoms, 192 k-points, 1,050-point k-mesh for the density of states): 43 to 45 s each on 16 vCPUs (AMD EPYC).", "Of these, the runs added for the analysis of the shells (methods run: r²SCAN) used 12 vCPU-minutes.", "Of these, the runs added for the analysis of the Fermi level (methods run: r²SCAN) used 11 vCPU-minutes.", "A calculation may also rest on runs that weren't added for it."]}}